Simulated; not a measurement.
{"formula": "Na3NiH5", "space_group": "Cmcm", "property": "surface energy and band edges", "of": {"face": "(1 1 0)", "termination": "H, with Na at 0.73 Å beneath it as cut"}, "method": {"name": "r²SCAN on a slab, with HSE06 for the band edges that are marked so", "program": "dft", "known_error": "In our tests on ten faces, ionisation energies were on average 0.4 eV off in HSE06 and 0.8 in r²SCAN, and up to 1.1 and 1.7 too low (MgO), and seven faces' affinities 0.3 and 0.4 eV off on average, and up to 0.9 and 1.2; the surface energy is untested."}, "notes": ["The band edges are the crystal's own, and leave out the face's states in the gap.", "The cut breaks 26.5 Na–H (2.36 to 2.64 Å) bonds per nm², for the two new faces together.", "The slab is bare and stoichiometric. A learned potential (PET-OMat) chose its cut and starting positions, from which r²SCAN relaxed it, with its middle held. A reconstruction may have been missed."], "values": {"surface_energy_J_per_m2": 0.39, "ionisation_energy_eV": 3.69, "electron_affinity_eV": 3.11, "ionisation_energy_hse06_eV": 4.33, "electron_affinity_hse06_eV": 2.71, "gap_at_face_eV": 0.28, "filled_surface_states_above_valence_top_eV": 0.3, "tensile_surface_stress_averaged_over_directions_N_per_m": -0.1, "outer_atoms_move_out_from_slab_middle_A": {"H": -0.15}}, "structure": {"cell": {"a": 7.536, "b": 6.89, "c": 7.402}, "sites": [["Na", "4c", 0, 0.1723, 0.25], ["Na", "8e", 0.2919, 0, 0], ["Ni", "4c", 0, 0.7472, 0.25], ["H", "4c", 0, 0.5069, 0.25], ["H", "8f", 0, 0.2048, 0.5494], ["H", "8g", 0.2002, 0.7722, 0.25]], "relaxed_in": "r²SCAN", "starting_structure": "a calculated one from the Open Quantum Materials Database", "slab": {"atoms": 72, "thickness_A": 20.3, "surface_cell": {"a": 5.11, "b": 7.4, "gamma": 90.0}}}, "ground_state": {"method": "r²SCAN", "program": "dft", "energy_above_hull_meV_per_atom": 9, "magnetic_order": "none"}, "notes_on_the_results": {"notes": ["The remaining notes are on the crystal's structure and ground state.", "At its size, the gap in r²SCAN is typically 20 to 40% too narrow, by our tests, and can be under half the real one."]}, "run_times": {"this_property": ["The learned potential PET-OMat, first guess at the structure, which DFT may not use (18 atoms): 12 s on 4 vCPUs (Intel Xeon).", "The learned potential PET-OMat, screening and relaxations of candidate slabs, 3 runs (at most 128 atoms): from 2.0 min (1 face) to 14 min (13 faces) on 16 vCPUs (AMD EPYC), summing to 20 min.", "r²SCAN relaxation in a fixed cell, 8 runs (cell with vacuum): from 20 s (54 atoms, 12 k-points, 5 steps) to 95 s (90 atoms, 15 k-points, 6 steps) on 16 vCPUs (Intel Xeon), summing to 7.6 min.", "r²SCAN single point, 11 runs (cell with vacuum): from 14 s (54 atoms, 8 k-points) to 86 s (90 atoms, 24 k-points) on 16 vCPUs (Intel Xeon), summing to 7.0 min.", "r²SCAN single point, 4 runs: from 20 s (18 atoms, 168 k-points) to 30 s (18 atoms, 216 k-points) on 4 vCPUs (Intel Xeon), summing to 1.7 min.", "r²SCAN single point with band energies, 4 runs (cell with vacuum): from 62 s (90 atoms, 20 k-points, bands at 16 k-points) to 1.8 min (72 atoms, 24 k-points, bands at 22 k-points) on 16 vCPUs (Intel Xeon), summing to 6.2 min.", "r²SCAN single point with band energies (18 atoms, 108 k-points, bands at 1 k-point): 8 s on 4 vCPUs (Intel Xeon).", "HSE06 single point, 5 runs: from 29 s (18 atoms, 108 k-points) to 3.1 min (54 atoms, 12 k-points, cell with vacuum) on 16 vCPUs, summing to 9.2 min.", "Together these used 13 vCPU-hours.", "These runs were for 4 cuts of its faces together."]}}